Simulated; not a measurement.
{"formula": "MgBeO2", "space_group": "Pna2_1", "property": "Bader charges", "method": {"name": "r²SCAN, with Bader's analysis of the density", "program": "our DFT code", "known_error": "In our tests on over 100 crystals, our DFT code's and VASP's mean charges of an element differed by 0.01 e in the median, and by about 0.3 e at most, in perchlorates, where our DFT code's match a calculation with all the electrons."}, "notes": ["A Bader charge is not an oxidation state: in a salt it's usually smaller, and in an alloy it also counts how the atoms share the space.", "Our own script averages the atoms' charges, and gives any maximum of the density on a bond between two like atoms of a non-metal or metalloid to those atoms.", "The remaining notes are on the crystal's structure and ground state.", "The gap in r²SCAN is typically 20 to 30% too narrow, by our tests."], "values": {"mean_charges_e": {"Mg": 1.73, "Be": 1.76, "O": -1.74}, "mean_basin_volumes_Å3": {"Mg": 4.9, "Be": 1.4, "O": 14.9}}, "structure": {"cell": {"a": 5.135, "b": 6.017, "c": 4.679}, "sites": [["Mg", "4a", 0.099, 0.1213, 0], ["Be", "4a", 0.0703, 0.6247, 0.0152], ["O", "4a", 0.0468, 0.5982, 0.3634], ["O", "4a", 0.1083, 0.1504, 0.4261]], "relaxed_in": "r²SCAN", "starting_structure": "a calculated one from the Alexandria database"}, "ground_state": {"method": "r²SCAN", "program": "our DFT code", "energy_above_hull_meV_per_atom": 103, "magnetic_order": "none"}, "run_times": {"this_property": ["Our DFT code, r²SCAN single point with Bader charges (16 atoms, 240 k-points): 19 s on 4 vCPUs (AMD EPYC)."]}}